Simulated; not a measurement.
{"formula": "NbS2BrCl", "space_group": "P-1", "property": "relaxed structure and formation energy", "method": {"name": "r²SCAN+rVV10", "program": "dft", "known_error": "On layered crystals in our tests, it missed measured formation enthalpies by 0.08 eV per atom and volumes by 1.9% on average. Its competing phases and elements may have used any of our builds. Put on one zero, their energies agreed within 0.13 meV per atom in nine of ten, but about one magnetic run in fifty ended in another state."}, "notes": ["The hull is built from a list of measured and predicted phases of these elements, in the same method. Most of those were relaxed by a learned potential and then loosely by DFT, which in a few left the potential's cell as it was.", "In our tests the cohesive energies of 22 transition metals missed by 0.4 eV per atom on average, and a compound carries its elements' errors in proportion.", "A label such as S1 counts that element's sites, in the structure's order.", "The formation energy is relative to bcc Nb, orthorhombic S₈, solid Br₂ and Cl₂ molecules.", "Our list of phases has no other structure of this formula, so none was compared.", "The gap in r²SCAN+rVV10 is typically 20 to 30% too narrow, by our tests."], "structure": {"cell": {"a": 6.403, "b": 6.444, "c": 7.22, "alpha": 64.83, "beta": 87.6, "gamma": 61.17}, "sites": [["Nb", "2i", 0.2454, 0.1228, -0.0007], ["S", "2i", 0.4245, 0.1594, 0.6818], ["S", "2i", 0.4685, 0.7967, 0.8636], ["Br", "2i", 0.0337, 0.663, 0.7564], ["Cl", "2i", 0.1413, 0.7639, 0.2222]], "relaxed_in": "r²SCAN+rVV10", "before_relaxation": {"source": "a calculated one, made by putting other elements into a structure from the Materials Project or the Crystallography Open Database and relaxing it with the learned potential PET-OMat", "space_group": "P-1", "cell": {"a": 6.47, "b": 6.532, "c": 8.138, "alpha": 68.16, "beta": 88.94, "gamma": 61.17}, "sites": [["Nb", "2i", 0.2438, 0.1224, 0.0003], ["S", "2i", 0.4268, 0.1337, 0.7247], ["S", "2i", 0.4695, 0.7881, 0.8832], ["Br", "2i", 0.0356, 0.642, 0.7891], ["Cl", "2i", 0.1361, 0.7838, 0.195]]}}, "values": {"formation_energy_eV_per_atom": -1.146, "energy_above_hull_meV_per_atom": 1, "cohesive_energy_eV_per_atom": 4.29, "band_gap_eV": 1.69, "gap_is_direct": true, "least_direct_gap_eV": 1.69, "density_g_per_cm3": 3.91, "volume_Å3_per_atom": 23.11, "magnetic_order": "none", "dimensions_of_bonding": 2, "is_polar": false, "nearest_neighbours_Å": {"S–S": 2.01, "Nb–S": 2.47, "Nb–Cl": 2.57, "Nb–Br": 2.74}, "neighbours": {"Nb": "4 S (1 at 2.47, 1 at 2.48 and 2 at 2.49 Å), 2 Cl at 2.57 and 2.61 Å, 2 Br at 2.74 and 2.76 Å and 1 Nb at 2.85 Å", "S1": "1 S at 2.01 Å and 2 Nb at 2.49 Å", "S2": "1 S at 2.01 Å and 2 Nb at 2.47 and 2.48 Å", "Br": "2 Nb at 2.74 and 2.76 Å (104° apart)", "Cl": "2 Nb at 2.57 and 2.61 Å (106° apart)"}, "lowest_mixture_of_other_formulas": [{"formula": "NbS2Br2", "space_group": "C2/m", "share_of_atoms": 0.5, "formation_energy_eV_per_atom": -1.01, "structure_is_from": "the Materials Project"}, {"formula": "NbS2Cl2", "space_group": "C2/m", "share_of_atoms": 0.5, "formation_energy_eV_per_atom": -1.283, "structure_is_from": "the Materials Project"}], "energy_above_that_mixture_meV_per_atom": 1}, "notes_on_the_results": {"notes": ["DFT reaches this structure both by itself and after a learned potential has taken the relaxation's first steps. No distortion of lower symmetry was looked for, except any that an order of spins or orbitals brings, so the crystal may be unstable against one.", "Through its 4 S, 2 Br and 2 Cl, Nb shares a face with 1 Nb, and edges with 2 Nb.", "The strongest bonds, judged by their lengths, form layers, and the shortest contact between those is S–Cl at 3.49 Å.", "No moments survive from a start with parallel spins.", "The band gap is direct, at the zone-boundary point k = (0.5, 0, −0.5). The valence bands are as high at a point near k = (−0.33, 0.1, 0.51), to within 0.01 eV. Here k is in the reciprocal axes of the conventional cell."]}, "run_times": {"relaxation_and_ground_state": ["r²SCAN+rVV10 single point, 2 runs (10 atoms, 48 k-points, spin-polarised): 17 to 21 s each on 4 vCPUs (Intel Xeon 6975P-C).", "r²SCAN+rVV10 relaxation, 3 runs (10 atoms): from 4 s (3×3×3 k-mesh, 2 steps) to 22 s (48 k-points, 8 steps) on 4 vCPUs, summing to 42 s.", "r²SCAN+rVV10 relaxation (10 atoms, 180 k-points, 2 steps): 3 s on one H100 GPU.", "r²SCAN+rVV10 single point with band energies, 2 runs (10 atoms, 48 k-points): 5 s (bands at 38 k-points) and 6 s (bands at 198 k-points) on 16 vCPUs (AMD EPYC).", "Together these used 8.3 vCPU-minutes and 3 s of an H100."]}}